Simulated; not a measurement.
{"formula": "Sr3Al2Ge2", "space_group": "Immm", "property": "surface energy and work function", "of": {"face": "(0 1 3)", "termination": "Sr, with Al at 0.57 Å beneath it as cut"}, "method": {"name": "r²SCAN on a slab", "program": "dft", "known_error": "In our r²SCAN tests, work functions were 0.2 eV too low on average and up to 0.7 (37 faces of 16 crystals), and five elements' mean surface energies within 21% of measurement; compounds' are untested."}, "notes": ["The surface stress is rough: in our test on one face of a metal, it went from 0.8 to 1.9 N/m with the mesh and the thickness.", "The cut breaks 11.7 Sr–Al (3.33 to 3.47 Å), 11.7 Sr–Ge (3.34 to 3.64 Å), 11.7 Sr–Sr (4.10 to 4.13 Å) and 2.0 Al–Al (2.56 Å) bonds per nm², for the two new faces together.", "The slab is bare and stoichiometric. A learned potential (PET-OMat) chose its cut and starting positions, from which r²SCAN relaxed it. A reconstruction may have been missed, and no other thickness was tried."], "structure": {"cell": {"a": 4.234, "b": 4.87, "c": 19.234}, "sites": [["Sr", "2a", 0, 0, 0], ["Sr", "4j", 0.5, 0, 0.1844], ["Al", "4i", 0, 0, 0.4336], ["Ge", "4j", 0.5, 0, 0.3595]], "relaxed_in": "r²SCAN", "starting_structure": "a calculated one from the Materials Project", "slab": {"atoms": 28, "thickness_A": 15.5, "surface_cell": {"a": 4.23, "b": 12.26, "gamma": 80.1}}}, "values": {"surface_energy_J_per_m2": 0.86, "work_function_eV": 2.24, "tensile_surface_stress_averaged_over_directions_N_per_m": 0.3, "outer_atoms_move_out_from_slab_middle_A": {"Sr": -0.27}}, "ground_state": {"method": "r²SCAN", "program": "dft", "energy_above_hull_meV_per_atom": 0, "magnetic_order": "none"}, "run_times": {"this_property": ["The learned potential PET-OMat, first guess at the structure, which DFT may not use (7 atoms): 9 s on 4 vCPUs (Intel Xeon).", "The learned potential PET-OMat, screening and relaxations of candidate slabs, 3 runs (at most 112 atoms): from 28 s (1 face) to 1.9 min (13 faces) on 16 vCPUs (AMD EPYC), summing to 3.2 min.", "r²SCAN relaxation in a fixed cell (14 atoms, 72 k-points, cell with vacuum, 4 steps): 38 s on 4 vCPUs (AMD EPYC 9R45).", "r²SCAN relaxation in a fixed cell, 3 runs (cell with vacuum): from 58 s (28 atoms, 27 k-points, 6 steps) to 2.9 min (42 atoms, 18 k-points, 5 steps) on 16 vCPUs, summing to 5.2 min.", "r²SCAN single point, 2 runs: 75 s (14 atoms, 156 k-points, cell with vacuum) and 2.0 min (7 atoms, 1,092 k-points) on 4 vCPUs (Intel Xeon).", "r²SCAN single point, 6 runs: from 27 s (7 atoms, 1,092 k-points) to 2.4 min (21 atoms, 78 k-points, cell with vacuum) on 16 vCPUs, summing to 5.8 min.", "Together these used 4.0 vCPU-hours.", "These runs were for 4 cuts of its faces together."]}}